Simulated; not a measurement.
{"formula": "CuC6O4N8H4", "space_group": "P-1", "property": "Bader charges", "method": {"name": "r²SCAN+rVV10, with Bader's analysis of the density", "program": "our DFT code", "known_error": "In our tests on over 100 crystals, our DFT code's and VASP's mean charges of an element differed by 0.01 e in the median, and by about 0.3 e at most, in perchlorates, where our DFT code's match a calculation with all the electrons."}, "notes": ["Sites are numbered by element in the order of the structure's list, and are given only where an element's atoms differ by 0.05 e or more.", "A Bader charge is not an oxidation state: in a salt it's usually smaller, and in an alloy it also counts how the atoms share the space.", "Our own script averages the atoms' charges, and gives any maximum of the density on a bond between two like atoms of a non-metal or metalloid to those atoms.", "The remaining notes are on the crystal's structure and ground state.", "Without a U, the gap in r²SCAN+rVV10 of a compound with moments on an open d shell can be several times too narrow.", "r²SCAN+rVV10 can choose the wrong magnetic order, or give one to a crystal that really has none."], "values": {"mean_charges_e": {"Cu": 1.25, "C": 0.98, "O": -0.53, "N": -0.7, "H": 0.14}, "charges_of_unlike_sites_e": {"C1": 0.59, "C2": 0.58, "C3": 1.77, "O1": -0.49, "O2": -0.57, "N1": -1.29, "N2": -1.39, "N3": -0.79, "N4": 0.68}, "mean_basin_volumes_Å3": {"Cu": 9.4, "C": 8.4, "O": 15.2, "N": 12.7, "H": 5.2}}, "structure": {"cell": {"a": 6.283, "b": 6.791, "c": 6.766, "alpha": 111.32, "beta": 102.53, "gamma": 104.42}, "sites": [["Cu", "1a", 0, 0, 0], ["C", "2i", 0.1714, 0.4228, 0.9679], ["C", "2i", 0.1738, 0.6256, 0.9633], ["C", "2i", 0.2136, 0.867, 0.6295], ["O", "2i", 0.3999, 0.3163, 0.5746], ["O", "2i", 0.4053, 0.169, 0.2316], ["N", "2i", 0.0018, 0.7012, 0.995], ["N", "2i", 0.1218, 0.9454, 0.7534], ["N", "2i", 0.2982, 0.7786, 0.4745], ["N", "2i", 0.4926, 0.236, 0.44], ["H", "2i", 0.3082, 0.3584, 0.939], ["H", "2i", 0.316, 0.7276, 0.9355]], "relaxed_in": "r²SCAN+rVV10", "starting_structure": "a measured one from the Crystallography Open Database"}, "ground_state": {"method": "r²SCAN+rVV10", "program": "our DFT code", "energy_above_hull_meV_per_atom": 574, "magnetic_order": "antiferromagnetic"}, "run_times": {"this_property": ["Our DFT code, r²SCAN+rVV10 single point with Bader charges (46 atoms, 105 k-points, spin-polarised): 91 s on 16 vCPUs (AMD EPYC)."]}}